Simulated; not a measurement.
{"formula": "Fr2LiPuI6", "space_group": "Fm-3m", "property": "Bader charges", "method": {"name": "r²SCAN+U (U = 1 eV on Pu), with Bader's analysis of the density", "program": "our DFT code", "known_error": "In our tests on over 100 crystals, our DFT code's and VASP's mean charges of an element differed by 0.01 e in the median, and by about 0.3 e at most, in perchlorates, where our DFT code's match a calculation with all the electrons."}, "notes": ["A Bader charge is not an oxidation state: in a salt it's usually smaller, and in an alloy it also counts how the atoms share the space.", "Our own script averages the atoms' charges, and gives any maximum of the density on a bond between two like atoms of a non-metal or metalloid to those atoms.", "The values leave out spin–orbit coupling.", "The remaining notes are on the crystal's structure and ground state.", "Nearly all the compounds of Fr from which the hull is built are copies of like elements' compounds, so a missing competing phase is likelier than usual.", "With spin–orbit coupling a gap in r²SCAN+U is usually too narrow, so it needn't be nearer the real one than the gap without.", "r²SCAN+U can choose the wrong magnetic order, or give one to a crystal that really has none."], "caution": "The crystal's structure or ground state is in some doubt; see the notes after the results.", "structure": {"cell": {"a": 12.179}, "sites": [["Fr", "8c", 0.25, 0.25, 0.25], ["Li", "4a", 0, 0, 0], ["Pu", "4b", 0.5, 0.5, 0.5], ["I", "24e", 0.2462, 0, 0]], "relaxed_in": "r²SCAN+U (U = 1 eV on Pu)", "starting_structure": "a guess, made by putting other elements into another crystal's structure, with its cell estimated from like compounds, by learned potentials and a fit to DFT's volumes"}, "values": {"mean_charges_e": {"Fr": 0.86, "Li": 0.92, "Pu": 1.79, "I": -0.74}, "mean_basin_volumes_Å3": {"Fr": 48.6, "Li": 4.3, "Pu": 22.6, "I": 54.1}}, "ground_state": {"method": "r²SCAN+U", "program": "our DFT code", "energy_above_hull_meV_per_atom": 0, "magnetic_order": "ferromagnetic", "kind_of_order_is_decided_in_this_method": false}, "notes_on_the_results": {"notes": ["The remaining notes are on the crystal's structure and ground state.", "The competing phase LiI in space group P6_3mc has its ions in tetrahedra, and isn't the usual form, which is rock salt.", "The ground state's moments on plutonium are the spins alone, without the orbital moments that spin–orbit coupling brings. The real moments on plutonium, and their order, may be quite different, or they may vanish.", "The magnetic order is undecided, since the lowest states are too close to rank with confidence. The spins lie 8.6 Å or more apart and hardly couple, so they would be paramagnetic at all but the lowest temperatures.", "The gap depends on the order: in r²SCAN+U and on the same k-points, another state, with opposed spins and no net moment, has a gap that is 0.12 eV wider.", "An order of the f orbitals shifts atoms by up to 0.01 Å, which is averaged out in the structure that is given."]}, "run_times": {"this_property": ["Our DFT code, r²SCAN+U single point with Bader charges (10 atoms, 108 k-points, spin-polarised): 4.0 min on 4 vCPUs (Intel Xeon)."]}}